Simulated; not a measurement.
{"formula": "YAg2ScSe4", "space_group": "P2/m", "property": "refractive index and optical absorption", "method": {"name": "r²SCAN by independent particles, moved to HSE06's gap, without excitons, local fields, phonons or spin–orbit coupling", "program": "dft", "known_error": "In our tests on 54 crystals with direct gaps over 1.2 eV, it missed the refractive index measured below the gap by 3% on average, while Abbe numbers were about a quarter too high, and absorption near the edge was often only half the measured."}, "notes": ["The onsets share the error of HSE06's gap. In our tests on 80 compounds of Cu or Ag, HSE06 missed the measured gap by 0.35 eV on average, and was usually too narrow.", "Coordinates of k are in the reciprocal axes of the conventional cell.", "The remaining notes are on the crystal's structure and ground state.", "r²SCAN puts Cu's and Ag's filled d levels too high, so such a compound's gap is typically 0.6 to 1.1 eV too narrow, and can close."], "caution": "Some of these results are doubtful; see the notes after them.", "values": {"refractive_index_at_long_wavelengths": 2.78, "electronic_permittivity": 7.74, "refractive_index_at_589_nm": 3.08, "refractive_index_at_589_nm_by_polarisation": {"perpendicular to the bc plane": 2.96, "along c": 3.13, "along b": 3.16}, "birefringence_at_long_wavelengths": 0.113, "birefringence_at_589_nm": 0.201, "abbe_number": null, "onset_of_direct_absorption_at_1_per_μm_eV": 2.66, "onset_above_band_gap_eV": 0.58, "onset_of_direct_absorption_at_10_per_μm_eV": 2.88, "direct_absorption_at_589_nm_per_μm": 0, "efficiency_of_an_ideal_solar_cell_0.5_μm_thick_by_direct_absorption_percent": 9.3}, "structure": {"cell": {"a": 6.958, "b": 4.046, "c": 7.006, "beta": 110.24}, "sites": [["Ag", "1a", 0, 0, 0], ["Ag", "1f", 0, 0.5, 0.5], ["Y", "1e", 0.5, 0.5, 0], ["Sc", "1g", 0.5, 0, 0.5], ["Se", "2m", 0.2606, 0, 0.7401], ["Se", "2n", 0.2645, 0.5, 0.2625]], "relaxed_in": "r²SCAN", "starting_structure": "a calculated one from the Alexandria database"}, "ground_state": {"method": "r²SCAN", "program": "dft", "energy_above_hull_meV_per_atom": 49, "magnetic_order": "none"}, "notes_on_the_results": {"notes": ["Every transition is moved up by 0.67 eV, which makes the least direct gap 2.21 eV, as in HSE06. The band gap in HSE06 is 2.08 eV, and without phonons nothing is absorbed between the two.", "The transition across r²SCAN's least direct gap, at the zone-boundary point k = (0.5, 0, 0), is weak: its Kane energy 2|p|²/m is 0.14 eV, as a mean over polarisations. The first transition at that point whose mean Kane energy is 1 eV or more lies 0.60 eV higher.", "Direct absorption that is under 1 per μm, but can still matter in a thick piece, begins at the least direct gap of 2.21 eV.", "Some polarisation reaches 1 per μm at 2.54 eV, and at 2.78 eV all of them do, a spread of 0.23 eV. The first polarisation lies along b and the last at 31° from a, 90° apart.", "Up to 9 eV, the mean ε₂, smoothed by 0.1 eV, has a peak of 11 at 5.1 eV.", "The mean index rises by 0.3553 from 656 to 486 nm, for an Abbe number of 5.9, which doesn't count, since the crystal absorbs at or near those wavelengths.", "Sunlight (AM1.5G) offers 12.9 mA/cm² above the band gap of 2.08 eV, of which a film 500 nm thick on a mirror, with no reflection at its front, absorbs 5.8 by direct transitions. With only the radiative loss of a perfect absorber with that gap, a film's efficiency would be 9.3%.", "Spin–orbit coupling, which is left out, narrows the band gap by 0.07 eV, and may move the onsets by as much."]}, "run_times": {"this_property": ["HSE06 single point with band energies (8 atoms, 80 k-points, bands at 9 k-points): 24 s on 16 vCPUs (AMD EPYC).", "r²SCAN single point with independent-particle optics (8 atoms, 96 k-points, 24-point k-mesh for the optics, 107 bands, k·p interpolation between the k-points): 55 s on 4 vCPUs (AMD EPYC).", "r²SCAN single point with independent-particle optics (8 atoms, 96 k-points, 1 k-point for the optics, 25 empty bands): 17 s on 4 vCPUs (AMD EPYC).", "Together these used 11 vCPU-minutes."]}}